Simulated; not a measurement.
{"series": "Responses to fields and strains: ZrO2 with 2n Y on cation sites and n W on cation sites, in a cell of 32 formula units, stress-free", "what_changes": "the number n", "about": "These values are gathered from the members' own records, and the series may have further members that aren't given here. A pair of members is compared in the methods that have both. The methods disagree on it if two put it in opposite orders, each by more than any stated margin, and it's otherwise too close to tell if one is within that margin. Signs are counted likewise. A percentage is null where the mean size is within the margin. Agreement between methods doesn't show that they're right.", "quantities": [{"quantity": "the polar phase's mean static permittivity", "methods_and_checks": ["DFT, for one domain at 0 K, from structures that the learned potential PET-MAD proposed. Each functional has its own relaxations. Against measurements, the static permittivity of stress-free cells in r²SCAN+rVV10 had errors of −31 to +145% (8 values) in HfO2 and its alloys and −11 to +27% (6 values) in ZrO2 and its alloys."], "members": [{"member": "n = 0 (Zr32O64)", "r²SCAN+rVV10": 25.0, "r²SCAN": 25.8, "PBEsol": 26.4, "LDA": 24.5, "HSE06": 24.8}, {"member": "n = 1 (Zr29Y2WO64)", "r²SCAN+rVV10": 25.8, "r²SCAN": 26.9, "PBEsol": 27.1, "LDA": 25.1, "HSE06": 25.9}, {"member": "n = 2 (Zr26Y4W2O64)", "r²SCAN+rVV10": 26.2, "r²SCAN": 27.3, "PBEsol": 27.6, "LDA": 25.7, "HSE06": 26.4}], "agreement": {"margin": 0.3, "all methods": {"on_each_member's_sign": {"agree": 3, "disagree": 0}, "on_each_pair's_order": {"agree": 3, "disagree": 0}}, "r²SCAN against r²SCAN+rVV10": {"on_each_member's_sign": {"agree": 3, "disagree": 0}, "on_each_pair's_order": {"agree": 3, "disagree": 0}, "mean_difference": 1.0, "mean_absolute_difference_as_percent_of_the_mean_size": 3.9, "mean_absolute_difference_in_changes_between_members_as_percent_of_their_mean_size": 25.0}, "PBEsol against r²SCAN+rVV10": {"on_each_member's_sign": {"agree": 3, "disagree": 0}, "on_each_pair's_order": {"agree": 3, "disagree": 0}, "mean_difference": 1.37, "mean_absolute_difference_as_percent_of_the_mean_size": 5.3, "mean_absolute_difference_in_changes_between_members_as_percent_of_their_mean_size": 8.3}, "LDA against r²SCAN+rVV10": {"on_each_member's_sign": {"agree": 3, "disagree": 0}, "on_each_pair's_order": {"agree": 3, "disagree": 0}, "mean_difference": -0.567, "mean_absolute_difference_as_percent_of_the_mean_size": 2.2, "mean_absolute_difference_in_changes_between_members_as_percent_of_their_mean_size": 16.7}, "HSE06 against r²SCAN+rVV10": {"on_each_member's_sign": {"agree": 3, "disagree": 0}, "on_each_pair's_order": {"agree": 3, "disagree": 0}, "mean_difference": 0.0333, "mean_absolute_difference_as_percent_of_the_mean_size": 0.6, "mean_absolute_difference_in_changes_between_members_as_percent_of_their_mean_size": 33.3}}}, {"quantity": "the polar phase's e33, in C/m²", "methods_and_checks": ["DFT, for one domain at 0 K, from structures that the learned potential PET-MAD proposed. Each functional has its own relaxations. Signs are for an axis along the polarisation, as counted from the fluorite structure. This quantity wasn't checked against measurements in HfO2 or ZrO2."], "members": [{"member": "n = 0 (Zr32O64)", "r²SCAN+rVV10": -1.66, "r²SCAN": -1.48, "PBEsol": -1.56, "LDA": -1.78, "HSE06": -1.41}, {"member": "n = 1 (Zr29Y2WO64)", "r²SCAN+rVV10": -1.75, "r²SCAN": -1.66, "PBEsol": -1.62, "LDA": -1.81, "HSE06": -1.59}, {"member": "n = 2 (Zr26Y4W2O64)", "r²SCAN+rVV10": -1.88, "r²SCAN": -1.75, "PBEsol": -1.74, "LDA": -1.95, "HSE06": -1.66}], "agreement": {"margin": 0.015, "all methods": {"on_each_member's_sign": {"agree": 3, "disagree": 0}, "on_each_pair's_order": {"agree": 3, "disagree": 0}}, "r²SCAN against r²SCAN+rVV10": {"on_each_member's_sign": {"agree": 3, "disagree": 0}, "on_each_pair's_order": {"agree": 3, "disagree": 0}, "mean_difference": 0.133, "mean_absolute_difference_as_percent_of_the_mean_size": 7.6, "mean_absolute_difference_in_changes_between_members_as_percent_of_their_mean_size": 40.9}, "PBEsol against r²SCAN+rVV10": {"on_each_member's_sign": {"agree": 3, "disagree": 0}, "on_each_pair's_order": {"agree": 3, "disagree": 0}, "mean_difference": 0.123, "mean_absolute_difference_as_percent_of_the_mean_size": 7.0, "mean_absolute_difference_in_changes_between_members_as_percent_of_their_mean_size": 18.2}, "LDA against r²SCAN+rVV10": {"on_each_member's_sign": {"agree": 3, "disagree": 0}, "on_each_pair's_order": {"agree": 3, "disagree": 0}, "mean_difference": -0.0833, "mean_absolute_difference_as_percent_of_the_mean_size": 4.7, "mean_absolute_difference_in_changes_between_members_as_percent_of_their_mean_size": 27.3}, "HSE06 against r²SCAN+rVV10": {"on_each_member's_sign": {"agree": 3, "disagree": 0}, "on_each_pair's_order": {"agree": 3, "disagree": 0}, "mean_difference": 0.21, "mean_absolute_difference_as_percent_of_the_mean_size": 11.9, "mean_absolute_difference_in_changes_between_members_as_percent_of_their_mean_size": 40.9}}}, {"quantity": "the polar phase's d33 with its plane clamped, in pm/V", "methods_and_checks": ["DFT, for one domain at 0 K, from structures that the learned potential PET-MAD proposed. Each functional has its own relaxations. Signs are for an axis along the polarisation, as counted from the fluorite structure. This quantity wasn't checked against measurements in HfO2 or ZrO2."], "members": [{"member": "n = 0 (Zr32O64)", "r²SCAN+rVV10": -4.43, "r²SCAN": -3.9, "PBEsol": -4.29, "LDA": -4.76, "HSE06": -3.56}, {"member": "n = 1 (Zr29Y2WO64)", "r²SCAN+rVV10": -4.85, "r²SCAN": -4.57, "PBEsol": -4.61, "LDA": -5.0, "HSE06": -4.23}, {"member": "n = 2 (Zr26Y4W2O64)", "r²SCAN+rVV10": -5.51, "r²SCAN": -5.11, "PBEsol": -5.24, "LDA": -5.66, "HSE06": -4.68}], "agreement": {"margin": 0.05, "all methods": {"on_each_member's_sign": {"agree": 3, "disagree": 0}, "on_each_pair's_order": {"agree": 3, "disagree": 0}}, "r²SCAN against r²SCAN+rVV10": {"on_each_member's_sign": {"agree": 3, "disagree": 0}, "on_each_pair's_order": {"agree": 3, "disagree": 0}, "mean_difference": 0.403, "mean_absolute_difference_as_percent_of_the_mean_size": 8.2, "mean_absolute_difference_in_changes_between_members_as_percent_of_their_mean_size": 23.1}, "PBEsol against r²SCAN+rVV10": {"on_each_member's_sign": {"agree": 3, "disagree": 0}, "on_each_pair's_order": {"agree": 3, "disagree": 0}, "mean_difference": 0.217, "mean_absolute_difference_as_percent_of_the_mean_size": 4.4, "mean_absolute_difference_in_changes_between_members_as_percent_of_their_mean_size": 12.0}, "LDA against r²SCAN+rVV10": {"on_each_member's_sign": {"agree": 3, "disagree": 0}, "on_each_pair's_order": {"agree": 3, "disagree": 0}, "mean_difference": -0.21, "mean_absolute_difference_as_percent_of_the_mean_size": 4.3, "mean_absolute_difference_in_changes_between_members_as_percent_of_their_mean_size": 16.7}, "HSE06 against r²SCAN+rVV10": {"on_each_member's_sign": {"agree": 3, "disagree": 0}, "on_each_pair's_order": {"agree": 3, "disagree": 0}, "mean_difference": 0.773, "mean_absolute_difference_as_percent_of_the_mean_size": 15.7, "mean_absolute_difference_in_changes_between_members_as_percent_of_their_mean_size": 23.1}}}, {"quantity": "the tetragonal phase's mean static permittivity", "methods_and_checks": ["DFT, for one domain at 0 K, from structures that the learned potential PET-MAD proposed. Each functional has its own relaxations. Against measurements, the static permittivity of stress-free cells in r²SCAN+rVV10 had errors of −31 to +145% (8 values) in HfO2 and its alloys and −11 to +27% (6 values) in ZrO2 and its alloys."], "members": [{"member": "n = 0 (Zr32O64)", "r²SCAN+rVV10": 48.7, "r²SCAN": 56.8, "PBEsol": 51.5, "LDA": 40.2, "HSE06": 52.3}, {"member": "n = 1 (Zr29Y2WO64)", "r²SCAN+rVV10": 38.9, "r²SCAN": 45.4, "PBEsol": 42.9, "LDA": 37.8, "HSE06": 40.3}, {"member": "n = 2 (Zr26Y4W2O64)", "note": "In r²SCAN+rVV10, r²SCAN, PBEsol and HSE06 the tetragonal cell has distorted with the cell's own period, and only 58 to 69% of the Hf and Zr that could have eight bonds keep them. That can halve its permittivity.", "r²SCAN+rVV10": 35.5, "r²SCAN": 40.0, "PBEsol": 36.9, "LDA": 33.6, "HSE06": 38.4}], "agreement": {"margin": 0.4, "all methods": {"on_each_member's_sign": {"agree": 3, "disagree": 0}, "on_each_pair's_order": {"agree": 3, "disagree": 0}}, "r²SCAN against r²SCAN+rVV10": {"on_each_member's_sign": {"agree": 3, "disagree": 0}, "on_each_pair's_order": {"agree": 3, "disagree": 0}, "mean_difference": 6.37, "mean_absolute_difference_as_percent_of_the_mean_size": 15.5, "mean_absolute_difference_in_changes_between_members_as_percent_of_their_mean_size": 27.3}, "PBEsol against r²SCAN+rVV10": {"on_each_member's_sign": {"agree": 3, "disagree": 0}, "on_each_pair's_order": {"agree": 3, "disagree": 0}, "mean_difference": 2.73, "mean_absolute_difference_as_percent_of_the_mean_size": 6.7, "mean_absolute_difference_in_changes_between_members_as_percent_of_their_mean_size": 19.7}, "LDA against r²SCAN+rVV10": {"on_each_member's_sign": {"agree": 3, "disagree": 0}, "on_each_pair's_order": {"agree": 3, "disagree": 0}, "mean_difference": -3.83, "mean_absolute_difference_as_percent_of_the_mean_size": 9.3, "mean_absolute_difference_in_changes_between_members_as_percent_of_their_mean_size": 56.1}, "HSE06 against r²SCAN+rVV10": {"on_each_member's_sign": {"agree": 3, "disagree": 0}, "on_each_pair's_order": {"agree": 3, "disagree": 0}, "mean_difference": 2.63, "mean_absolute_difference_as_percent_of_the_mean_size": 6.4, "mean_absolute_difference_in_changes_between_members_as_percent_of_their_mean_size": 16.7}}}, {"quantity": "the monoclinic phase's mean static permittivity", "methods_and_checks": ["DFT, for one domain at 0 K, from structures that the learned potential PET-MAD proposed. Each functional has its own relaxations. Against measurements, the static permittivity of stress-free cells in r²SCAN+rVV10 had errors of −31 to +145% (8 values) in HfO2 and its alloys and −11 to +27% (6 values) in ZrO2 and its alloys."], "members": [{"member": "n = 0 (Zr32O64)", "r²SCAN+rVV10": 19.8, "r²SCAN": 20.1, "PBEsol": 20.6, "LDA": 19.5, "HSE06": 19.2}, {"member": "n = 1 (Zr29Y2WO64)", "r²SCAN+rVV10": 20.3, "r²SCAN": 20.7, "PBEsol": 21.2, "LDA": 19.9, "HSE06": 19.9}, {"member": "n = 2 (Zr26Y4W2O64)", "r²SCAN+rVV10": 20.7, "r²SCAN": 21.3, "PBEsol": 21.7, "LDA": 20.3, "HSE06": 20.6}], "agreement": {"margin": 0.2, "all methods": {"on_each_member's_sign": {"agree": 3, "disagree": 0}, "on_each_pair's_order": {"agree": 3, "disagree": 0}}, "r²SCAN against r²SCAN+rVV10": {"on_each_member's_sign": {"agree": 3, "disagree": 0}, "on_each_pair's_order": {"agree": 3, "disagree": 0}, "mean_difference": 0.433, "mean_absolute_difference_as_percent_of_the_mean_size": 2.1, "mean_absolute_difference_in_changes_between_members_as_percent_of_their_mean_size": 33.3}, "PBEsol against r²SCAN+rVV10": {"on_each_member's_sign": {"agree": 3, "disagree": 0}, "on_each_pair's_order": {"agree": 3, "disagree": 0}, "mean_difference": 0.9, "mean_absolute_difference_as_percent_of_the_mean_size": 4.4, "mean_absolute_difference_in_changes_between_members_as_percent_of_their_mean_size": 22.2}, "LDA against r²SCAN+rVV10": {"on_each_member's_sign": {"agree": 3, "disagree": 0}, "on_each_pair's_order": {"agree": 3, "disagree": 0}, "mean_difference": -0.367, "mean_absolute_difference_as_percent_of_the_mean_size": 1.8, "mean_absolute_difference_in_changes_between_members_as_percent_of_their_mean_size": 11.1}, "HSE06 against r²SCAN+rVV10": {"on_each_member's_sign": {"agree": 3, "disagree": 0}, "on_each_pair's_order": {"agree": 3, "disagree": 0}, "mean_difference": -0.367, "mean_absolute_difference_as_percent_of_the_mean_size": 1.8, "mean_absolute_difference_in_changes_between_members_as_percent_of_their_mean_size": 55.6}}}]}